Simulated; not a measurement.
{"formula": "MnFe2(PO4)3", "space_group": "Pm", "property": "magnetic ground state among collinear orders", "method": {"name": "r²SCAN+U (U = 1.7 eV on Mn and 2.5 eV on Fe)", "program": "dft", "known_error": "On oxides and halides with a U in our tests, it told rightly whether a magnet has a net moment or is an antiferromagnet in 158 of 184, missed measured ordered moments by 0.3 μB on average, and gave an order to 10 of 11 that really have none. Its competing phases and elements may have used any of our builds. Put on one zero, their energies agreed within 0.13 meV per atom in nine of ten, but about one magnetic run in fifty ended in another state."}, "notes": ["The moments are spins alone, and a site's is that within a sphere whose radius is about 0.4 of its atom's shortest bond.", "A label such as Mn1 counts that element's sites, in the structure's order.", "In our tests on oxides, the gap in r²SCAN with a U missed measured ones by 0.5 eV on average, and was about as often too wide as too narrow."], "caution": "Some of these results are doubtful; see the notes after them.", "values": {"magnetic_order": "antiferromagnetic", "kind_of_order_is_decided_in_this_method": true, "net_moment_μB_per_formula_unit": 0.0, "site_moments_μB": {"Mn1": [3.29, -3.29], "Mn2": [3.3, -3.3], "Mn3": [3.29, -3.29], "Fe1": [3.96, -3.96], "Fe2": [3.99, -3.99], "Fe3": [3.97, -3.97], "Fe4": [3.99, -3.99], "Fe5": [3.97, -3.97], "O5": [0.08, -0.08], "O6": [0.07, -0.07], "O7": [0.09, -0.09], "O8": [0.09, -0.09], "O9": [0.09, -0.09], "O12": [0.04, -0.04], "O13": [0.04, -0.04], "O15": [0.04, -0.04], "O16": [0.05, -0.05], "O17": [0.09, -0.09], "O18": [0.07, -0.07], "O20": [0.09, -0.09], "O21": [0.06, -0.06], "O24": [0.06, -0.06], "O25": [0.06, -0.06], "O26": [0.06, -0.06], "O27": [0.09, -0.09], "O28": [0.07, -0.07]}, "list_of_orders": [{"order": "the ground state's order (spins opposed in all of the Fe3–Mn1 pairs at 3.76 Å, all of the Fe4–Mn3 pairs at 3.77 Å, all of the Fe2–Mn3 pairs at 3.77 Å, all of the Fe4–Mn2 pairs at 3.78 Å, all of the Fe1–Fe5 pairs at 3.82 Å, none of the Mn1–Mn2 pairs at 5.15 Å, all of the Fe5–Mn3 pairs at 5.15 Å and all of the Mn1–Mn2 pairs at 5.19 Å)", "energy_meV_per_magnetic_atom": -40}, {"order": "spins opposed in all of the Fe3–Mn1 pairs at 3.76 Å, all of the Fe4–Mn3 pairs at 3.77 Å, all of the Fe2–Mn3 pairs at 3.77 Å, all of the Fe4–Mn2 pairs at 3.78 Å, all of the Fe1–Fe5 pairs at 3.82 Å, none of the Mn1–Mn2 pairs at 5.15 Å, none of the Fe5–Mn3 pairs at 5.15 Å and none of the Mn1–Mn2 pairs at 5.19 Å", "energy_meV_per_magnetic_atom": -38}, {"order": "spins opposed in all of the Fe3–Mn1 pairs at 3.76 Å, all of the Fe4–Mn3 pairs at 3.77 Å, none of the Fe2–Mn3 pairs at 3.77 Å, all of the Fe4–Mn2 pairs at 3.78 Å, all of the Fe1–Fe5 pairs at 3.82 Å, all of the Mn1–Mn2 pairs at 5.15 Å, all of the Fe5–Mn3 pairs at 5.15 Å and all of the Mn1–Mn2 pairs at 5.19 Å", "energy_meV_per_magnetic_atom": -35}, {"order": "Fe opposed to Mn (spins opposed in all of the Fe3–Mn1 pairs at 3.76 Å, all of the Fe4–Mn3 pairs at 3.77 Å, all of the Fe2–Mn3 pairs at 3.77 Å, all of the Fe4–Mn2 pairs at 3.78 Å, none of the Fe1–Fe5 pairs at 3.82 Å, none of the Mn1–Mn2 pairs at 5.15 Å, all of the Fe5–Mn3 pairs at 5.15 Å and none of the Mn1–Mn2 pairs at 5.19 Å)", "energy_meV_per_magnetic_atom": -21}, {"order": "parallel spins", "energy_meV_per_magnetic_atom": 0}]}, "structure": {"cell": {"a": 4.801, "b": 17.541, "c": 9.78, "beta": 90.37}, "sites": [["Mn", "1a", 0.0014, 0, 0.0006], ["Mn", "1a", 0.3496, 0, 0.4998], ["Mn", "2c", 0.3514, 0.3334, 0.4982], ["Fe", "1b", 0.4742, 0.5, 0.942], ["Fe", "1b", 0.87, 0.5, 0.4397], ["Fe", "2c", 0.4771, 0.1667, 0.9414], ["Fe", "2c", 0.869, 0.1672, 0.4396], ["Fe", "2c", 0.9747, 0.3336, 0.9907], ["P", "1a", 0.5223, 0, 0.8149], ["P", "1a", 0.8264, 0, 0.3135], ["P", "1b", 0.0301, 0.5, 0.1226], ["P", "1b", 0.3226, 0.5, 0.6232], ["P", "2c", 0.0308, 0.1682, 0.1235], ["P", "2c", 0.321, 0.1667, 0.6233], ["P", "2c", 0.5234, 0.3335, 0.8089], ["P", "2c", 0.8228, 0.3337, 0.3138], ["O", "1a", 0.1426, 0, 0.3382], ["O", "1a", 0.2066, 0, 0.8395], ["O", "1a", 0.5694, 0, 0.6605], ["O", "1a", 0.779, 0, 0.1586], ["O", "1b", 0.0929, 0.5, 0.2742], ["O", "1b", 0.2619, 0.5, 0.775], ["O", "1b", 0.6324, 0.5, 0.5984], ["O", "1b", 0.7189, 0.5, 0.0969], ["O", "2c", 0.0936, 0.1682, 0.2752], ["O", "2c", 0.139, 0.3336, 0.3389], ["O", "2c", 0.1768, 0.2358, 0.0476], ["O", "2c", 0.1698, 0.099, 0.5494], ["O", "2c", 0.1703, 0.2344, 0.5494], ["O", "2c", 0.1758, 0.4319, 0.0473], ["O", "2c", 0.1715, 0.4323, 0.5496], ["O", "2c", 0.1792, 0.1, 0.0499], ["O", "2c", 0.2128, 0.3336, 0.833], ["O", "2c", 0.2604, 0.167, 0.775], ["O", "2c", 0.582, 0.3333, 0.6557], ["O", "2c", 0.6307, 0.1664, 0.5977], ["O", "2c", 0.6673, 0.0688, 0.8852], ["O", "2c", 0.6732, 0.2656, 0.8827], ["O", "2c", 0.6728, 0.4014, 0.8828], ["O", "2c", 0.6822, 0.0688, 0.383], ["O", "2c", 0.6794, 0.265, 0.3847], ["O", "2c", 0.68, 0.4026, 0.3844], ["O", "2c", 0.7199, 0.1677, 0.0978], ["O", "2c", 0.7741, 0.3337, 0.1603]], "relaxed_in": "r²SCAN+U (U = 1.7 eV on Mn and 2.5 eV on Fe)", "starting_structure": "a calculated one from the Materials Project"}, "ground_state": {"method": "r²SCAN+U", "program": "dft", "energy_above_hull_meV_per_atom": 8}, "notes_on_the_results": {"notes": ["By their coarse meshes of k-points, the list's energies can be several meV off.", "Spins are opposed in all of the Fe3–Mn1 pairs at 3.76 Å and in all of the Fe4–Mn3 pairs at 3.76 Å.", "This is the lowest state found from 55 collinear starts. The list's distances and energies, per Mn or Fe atom, are from rougher runs with fewer k-points, on the structure relaxed from parallel spins. With the two compared states relaxed and with the full k-points, this state lies 41 meV per Mn or Fe atom below parallel spins. The list leaves out further states, from −34 up.", "The electrons with a U may settle in several states, and this is the lowest that a search found in this cell."]}}